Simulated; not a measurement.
{"formula": "Y5ScRu6", "space_group": "Immm", "property": "electric field gradients and quadrupole couplings", "method": {"name": "r²SCAN", "program": "dft", "known_error": "In our tests on 74 crystals, 83 quadrupole couplings of various elements lay typically 10% from the measured ones, and within 25% four times in five, though small ones can be far off."}, "caution": "Some of these results are doubtful; see the notes after them.", "structure": {"cell": {"a": 4.745, "b": 6.723, "c": 14.256}, "sites": [["Y", "2a", 0, 0, 0], ["Y", "4i", 0, 0, 0.3359], ["Y", "4j", 0.5, 0, 0.1669], ["Sc", "2d", 0.5, 0, 0.5], ["Ru", "4h", 0, 0.2427, 0.5], ["Ru", "8l", 0, 0.2539, 0.1633]], "relaxed_in": "r²SCAN", "starting_structure": "a calculated one from the Alexandria database"}, "values": {"sites": null}, "ground_state": {"method": "r²SCAN", "program": "dft", "energy_above_hull_meV_per_atom": 45, "magnetic_order": "none"}, "notes_on_the_results": {"notes": ["The gradients are for atoms at rest. Vzz is the tensor's principal value of largest size, in 10²¹ V/m², and η its asymmetry. C_Q is the size of eQVzz/h, for ⁴⁵Sc, which has spin 7/2 and Q = −220 mb (Stone, IAEA, INDC(NDS)-0833, 2021). A site's number counts its element's sites in the structure's order. None is given as a value, since a gradient at Sc didn't settle.", "The gradient at Sc didn't settle, since its Vzz of about +0.02 changes by 0.07 on a coarser mesh of k-points.", "Vzz at other sites: Y1 −2.79, Y2 +1.37, Y3 −0.23, Ru1 −1.83, Ru2 −1.69. Vzz at Y3 is unsure, since it changes much with the k-points.", "At another element's site that isn't called unsure, a coarser mesh of k-points may change the gradient by up to a quarter, or by 0.04 × 10²¹ V/m² where it is small."]}, "run_times": {"this_property": ["r²SCAN single point with electric field gradients, 2 runs (12 atoms): 14 s (432 k-points) and 26 s (960 k-points) on 16 vCPUs (Intel Xeon)."]}}